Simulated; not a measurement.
{"formula": "FeP3O9", "space_group": "P-1", "property": "magnetic ground state among collinear orders", "method": {"name": "r²SCAN+U (U = 2.5 eV on Fe)", "program": "dft", "known_error": "On oxides and halides with a U in our tests, it told rightly whether a magnet has a net moment or is an antiferromagnet in 158 of 184, missed measured ordered moments by 0.3 μB on average, and gave an order to 10 of 11 that really have none. Its competing phases and elements may have used any of our builds. Put on one zero, their energies agreed within 0.13 meV per atom in nine of ten, but about one magnetic run in fifty ended in another state."}, "notes": ["The moments are spins alone, and a site's is that within a sphere whose radius is about 0.4 of its atom's shortest bond.", "A label such as O2 counts that element's sites, in the structure's order.", "In our tests on oxides, the gap in r²SCAN with a U missed measured ones by 0.5 eV on average, and was about as often too wide as too narrow."], "caution": "Some of these results are doubtful; see the notes after them.", "values": {"magnetic_order": "antiferromagnetic", "kind_of_order_is_decided_in_this_method": true, "net_moment_μB_per_formula_unit": 0.0, "site_moments_μB": {"Fe": [4.01, -4.01], "O2": [0.07, -0.07], "O5": [0.05, -0.05], "O6": [0.08, -0.08], "O7": [0.1, -0.1]}, "list_of_orders": [{"order": "the ground state's order (spins opposed in all of the Fe–Fe pairs at 3.39 Å, none at 5.26 Å and none at 5.76 Å)", "energy_meV_per_magnetic_atom": -10.9}, {"order": "spins opposed in all of the Fe–Fe pairs at 3.39 Å, none at 5.26 Å and all at 5.76 Å", "energy_meV_per_magnetic_atom": -10.5}, {"order": "spins opposed in none of the Fe–Fe pairs at 3.39 Å, all at 5.26 Å and none at 5.76 Å", "energy_meV_per_magnetic_atom": -8.9}, {"order": "spins opposed in none of the Fe–Fe pairs at 3.39 Å, all at 5.26 Å and all at 5.76 Å", "energy_meV_per_magnetic_atom": -8.6}, {"order": "parallel spins", "energy_meV_per_magnetic_atom": 0}]}, "structure": {"cell": {"a": 6.937, "b": 7.293, "c": 6.508, "alpha": 86.78, "beta": 90.64, "gamma": 74.24}, "sites": [["Fe", "2i", 0.0992, 0.1376, 0.1472], ["P", "2i", 0.0175, 0.2277, 0.6478], ["P", "2i", 0.2416, 0.4526, 0.8706], ["P", "2i", 0.4029, 0.7596, 0.3349], ["O", "2i", 0.0628, 0.0806, 0.8306], ["O", "2i", 0.088, 0.1533, 0.4463], ["O", "2i", 0.1114, 0.3965, 0.6907], ["O", "2i", 0.2131, 0.6693, 0.3643], ["O", "2i", 0.1638, 0.6622, 0.8904], ["O", "2i", 0.2373, 0.325, 0.058], ["O", "2i", 0.3344, 0.9258, 0.1767], ["O", "2i", 0.4965, 0.7767, 0.5308], ["O", "2i", 0.4593, 0.4132, 0.7898]], "relaxed_in": "r²SCAN+U (U = 2.5 eV on Fe)", "starting_structure": "a calculated one from the Materials Project"}, "ground_state": {"method": "r²SCAN+U", "program": "dft", "energy_above_hull_meV_per_atom": 59}, "notes_on_the_results": {"notes": ["By their coarse meshes of k-points, the list's energies can be several meV off.", "The crystal's relaxation moved far from the starting structure.", "The crystal lies 59 meV per atom above another structure of this formula, a measured one (COD 1520966) in space group Cc.", "Spins are opposed in all of the Fe–Fe pairs at 3.39 Å. The spins form (101) layers 2.3 Å apart, two up and two down.", "This is the lowest state found from 22 collinear starts. The list's distances and energies, per Fe, are from rougher runs with fewer k-points, on the structure relaxed from parallel spins. With the full k-points, and relaxed only where that promised a gain, this state lies 10.9 meV per Fe below parallel spins. Relaxing this order promised next to no gain, so its structure is the one to which the parallel start relaxed. The list leaves out further states, from −7.4 up."]}}